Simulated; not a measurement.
{"formula": "Ge0.633Ru0.367Te", "space_group": "R3m", "property": "random alloy", "of": {"alloy": "Ge1-xRuxTe", "x": 0.367}, "method": {"name": "r²SCAN+rVV10 on a special quasirandom cell of 60 atoms, at 0 K and without the entropy of mixing", "program": "Our DFT code, and icet 4.0 for the arrangement", "known_error": "We have no test on such alloys, and in our tests on eight alloys of two metals, the mixing energy missed the measured or fitted one by 17 meV per atom on average, and by 48 in Cu–Au."}, "notes": ["The distances are means over each shared site's 6 nearest atoms in the structure that is given, and leave out any bond that the cell has formed since.", "The formation energy is relative to diamond Ge, hcp Ru and trigonal Te."], "caution": "Some of these results are doubtful; see the notes after them.", "structure": {"cell": {"a": 3.988, "c": 10.543}, "sites": [[{"Ge": 0.633, "Ru": 0.367}, "3a", 0, 0, 0], ["Te", "3a", 0, 0, 0.4754]], "relaxed_in": "r²SCAN+rVV10", "starting_structure": "one between the relaxed GeTe and RuTe, both begun in the structure of GeTe, which is a calculated one from the Materials Project"}, "values": {"mixing_energy_meV_per_atom": -14.9, "interaction_parameter_eV_per_shared_site": -0.129, "formation_energy_eV_per_atom": 0.085, "net_spin_moment_μB_per_atom": 0.0, "density_g_per_cm3": 7.24, "volume_Å3_per_atom": 24.15, "volume_above_vegards_law_percent": -0.9, "mean_lengths_of_the_given_structures_bonds_Å": {"Ge–Te": 3.06, "Ru–Te": 2.81}}, "ground_state": {"method": "r²SCAN+rVV10", "program": "our DFT code", "energy_above_hull_meV_per_atom": 330}, "repeats": [{"of": "a random alloy's supercell", "report": ["VASP and our DFT code each calculated the alloy's cell and its end members' again in r²SCAN+rVV10, with the atoms held. The cell had fewer k-points than for its values, whose error the two codes share.", "VASP's mixing energy is 0.4 meV per atom lower, and its forces on the cell differ by up to 0.02 eV/Å.", "The cell's net moment is 0.0 μB in VASP, and 0.0 in our DFT code."], "run_times": {"this_calculation": ["Our DFT code, r²SCAN+rVV10 single point (60 atoms, 36 k-points): 97 s on 16 vCPUs (AMD EPYC).", "Our DFT code, r²SCAN+rVV10 single point (2 atoms, 5,400 k-points): 24 s on 4 vCPUs (Intel Xeon).", "Our DFT code, r²SCAN+rVV10 single point (2 atoms, 9×9×9 k-mesh): 7 s on 4 vCPUs (AMD EPYC)."]}}], "notes_on_the_results": {"notes": ["The cell didn't keep the structure that is given, since its atoms moved up to 1.5 Å from their sites, so its values are those of a distorted form.", "The cell has no gap in r²SCAN+rVV10, so HSE06 wasn't run.", "RuTe keeps this space group, but differs much from GeTe in its atoms' places or its cell's shape, and the mixing energy and Vegard's law are taken from that form.", "By a learned potential, RuTe would distort in this structure and gain 161 meV per atom. Its energy and volume leave that out, while the alloy's cell was free to distort, so the mixing energy may be too low, and the departure from Vegard's law may be the distortion's.", "Among measured and predicted phases the hull is of RuTe2 (Pnnm), GeTe (R-3m) and Ge, and lies 345 meV per atom below those end members.", "The mixing energy takes the end members on the cell's own k-points, and would be −14.2 meV per atom with them on their usual meshes. In our tests on small cells of metals, the k-points left errors of up to 4 meV per atom in the mixing energy.", "Neither end member was found to have moments, and the cell was started with parallel spins on Ru. Another cell, which was started without spin, gave a mixing energy of −14.9 meV per atom, at x = 0.367. No other start was tried, so a lower state may exist.", "The cell ended with next to no moment.", "The structure is the supercell's average, in GeTe's symmetry, and the atoms lie up to 1.47 Å from its sites. A learned potential took the relaxation's first steps, and DFT finished it."]}, "run_times": {"this_property": ["Our DFT code, r²SCAN+rVV10 single point, 2 runs (2 atoms): 4 s (196 k-points, spin-polarised) and 5 s (6×6×6 k-mesh) on 4 vCPUs (Intel Xeon).", "Our DFT code, r²SCAN+rVV10 relaxation, 2 runs (2 atoms): 7 s (7×7×7 k-mesh, 8 steps) and 7 s (9×9×9 k-mesh, 6 steps) on 4 vCPUs (Intel Xeon 6975P-C).", "Our DFT code, r²SCAN+rVV10 single point with band energies, 3 runs (2 atoms, 432 k-points): from 7 s (bands at 11 k-points) to 11 s (bands at 249 k-points) on 4 vCPUs, summing to 26 s.", "Our DFT code, r²SCAN+rVV10+SOC single point with band energies (2 atoms, 6×6×6 k-mesh, bands at 10 k-points): 8 s on 4 vCPUs (Intel Xeon Platinum 8259CL).", "The learned potential PET-MAD, first guess at the structure, which DFT may not use (2 atoms): 12 s on 4 vCPUs (AMD EPYC).", "Our DFT code, r²SCAN+rVV10 single point, 13 runs: from 5 s (2 atoms, 245 k-points, spin-polarised) to 43 s (2 atoms, 2,400 k-points) on 4 vCPUs (Intel Xeon), summing to 2.5 min.", "Our DFT code, r²SCAN+rVV10 single point, 7 runs: from 4 s (4 atoms, 800 k-points, spin-polarised, light settings) to 5.8 min (60 atoms, 80 k-points) on 16 vCPUs, summing to 11 min.", "Our DFT code, r²SCAN+rVV10 relaxation, 8 runs: from 7 s (2 atoms, 2,560 k-points, spin-polarised, 2 steps) to 13 min (60 atoms, 36 k-points, spin-polarised, 5 steps) on 16 vCPUs, summing to 29 min.", "Our DFT code, r²SCAN+rVV10 relaxation, 4 runs (2 atoms): from 6 s (800 k-points, 2 steps) to 36 s (8×8×8 k-mesh, spin-polarised, 19 steps) on 4 vCPUs (Intel Xeon), summing to 90 s.", "Our DFT code, r²SCAN+rVV10 single point with band energies (2 atoms, 11×11×11 k-mesh, bands at 512 k-points): 10 s on 4 vCPUs (Intel Xeon).", "The learned potential PET-OMat, relaxations of the shaken end members, with the choice of their supercell (60 atoms): 69 s on 4 vCPUs (Intel Xeon).", "icet and the learned potential PET-OMat, search for a special quasirandom structure, and its relaxation to start DFT from (60 atoms): 53 s on 4 vCPUs (Intel Xeon).", "Our DFT code, r²SCAN+rVV10 relaxation, unconverged, 2 runs (60 atoms, 36 k-points, 6 steps): 4.5 min and 22 min (spin-polarised) on 16 vCPUs.", "Together these used 18 vCPU-hours.", "Of these, the runs added for a random alloy's supercell (methods run: r²SCAN+rVV10, a learned potential) used 18 vCPU-hours.", "A calculation may also rest on runs that weren't added for it.", "Its runs, timed or not, include those on its pure end members."]}}